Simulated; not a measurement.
{"formula": "Cs2BaCdBr6", "space_group": "P2_1/c", "property": "relaxed structure and formation energy", "method": {"name": "r²SCAN+rVV10", "program": "dft"}, "notes": ["A learned potential took the relaxation's first steps, and DFT finished it. No distortion of lower symmetry was looked for, except any that an order of spins or orbitals brings, so the crystal may be unstable against one.", "The hull is built from a list of measured and predicted phases of these elements, in the same method. Most of those were relaxed by a learned potential and then loosely by DFT, which in a few left the potential's cell as it was.", "A label such as Br1 counts that element's sites, in the structure's order.", "The formation energy is relative to bcc Cs, bcc Ba, hcp Cd and solid Br₂.", "Our list of phases has no other structure of this formula, so none was compared.", "The gap of a halide in r²SCAN+rVV10 is typically 25 to 35% too narrow, by our tests."], "values": {"formation_energy_eV_per_atom": -1.879, "energy_above_hull_meV_per_atom": 51, "cohesive_energy_eV_per_atom": 3.28, "band_gap_eV": 4.18, "gap_is_direct": false, "least_direct_gap_eV": 4.23, "density_g_per_cm3": 4.29, "volume_Å3_per_atom": 38.52, "magnetic_order": "none", "dimensions_of_bonding": 3, "is_polar": false, "nearest_neighbours_Å": {"Cd–Br": 2.77, "Ba–Br": 3.14, "Cs–Br": 3.6}, "neighbours": {"Cs": "9 Br at 3.60 to 4.42 Å [1 more Br at 4.72 Å]", "Ba": "6 Br (2 at 3.14 and 4 at 3.15 Å) [BaBr₆ octahedron]", "Cd": "6 Br (4 at 2.77 and 2 at 2.78 Å) [CdBr₆ octahedron]", "Br1": "1 Cd at 2.77 Å, 1 Ba at 3.14 Å and 3 Cs (2 at 3.67 and 1 at 4.42 Å)", "Br2": "1 Cd at 2.77 Å, 1 Ba at 3.15 Å and 3 Cs (1 at 3.60, 1 at 3.92 and 1 at 3.96 Å)", "Br3": "1 Cd at 2.78 Å, 1 Ba at 3.15 Å and 3 Cs (1 at 3.64, 1 at 3.87 and 1 at 3.93 Å)"}, "lowest_mixture_of_other_formulas": [{"formula": "CsCdBr3", "space_group": "P6_3/mmc", "share_of_atoms": 0.5, "formation_energy_eV_per_atom": -1.498, "structure_is_from": "the Materials Project"}, {"formula": "CsBa2Br5", "space_group": "P2_1/c", "share_of_atoms": 0.4, "formation_energy_eV_per_atom": -2.438, "structure_is_from": "the Materials Project"}, {"formula": "CsBr", "space_group": "Pm-3m", "share_of_atoms": 0.1, "formation_energy_eV_per_atom": -2.06, "structure_is_from": "the Materials Project"}], "energy_above_that_mixture_meV_per_atom": 51}, "structure": {"cell": {"a": 8.001, "b": 8.276, "c": 14.067, "beta": 124.2}, "sites": [["Cs", "4e", 0.2696, 0.0593, 0.7518], ["Ba", "2a", 0, 0, 0], ["Cd", "2d", 0.5, 0, 0.5], ["Br", "4e", 0.2011, 0.0054, 0.2667], ["Br", "4e", 0.249, 0.6845, 0.0337], ["Br", "4e", 0.3523, 0.2181, 0.0342]], "relaxed_in": "r²SCAN+rVV10", "before_relaxation": {"source": "a calculated one from the Alexandria database", "space_group": "P2_1/c", "cell": {"a": 8.259, "b": 8.437, "c": 14.333, "beta": 124.59}, "sites": [["Cs", "4e", 0.2667, 0.0519, 0.7517], ["Ba", "2a", 0, 0, 0], ["Cd", "2d", 0.5, 0, 0.5], ["Br", "4e", 0.1949, 0.0135, 0.2672], ["Br", "4e", 0.2623, 0.6943, 0.0366], ["Br", "4e", 0.3471, 0.2258, 0.039]]}}, "notes_on_the_results": {"notes": ["Through its 6 Br, Ba shares corners with 6 Cd. Through its 6 Br, Cd shares corners with 6 Ba. That count leaves out Cs.", "No moments survive from a start with parallel spins.", "The band gap is indirect, from a point near k = (0.28, 0.29, −0.33) to Γ. The least direct gap lies at Γ. Here k is in the reciprocal axes of the conventional cell."], "on_the_method": {"known_error": "On compounds with a large volume per atom in our tests, it missed measured formation enthalpies by 0.06 eV per atom and volumes by 1.7% on average. Its competing phases and elements may have used any of our builds. Put on one zero, their energies agreed within 0.13 meV per atom in nine of ten, but about one magnetic run in fifty ended in another state."}}, "run_times": {"relaxation_and_ground_state": ["The learned potential PET-MAD, first guess at the structure, which DFT may not use (20 atoms): 8 s on 4 vCPUs (AMD EPYC).", "r²SCAN+rVV10 single point (20 atoms, 18 k-points, spin-polarised): 12 s on 16 vCPUs (Intel Xeon).", "r²SCAN+rVV10 relaxation, 2 runs (20 atoms): 21 s (18 k-points, 6 steps) and 31 s (60 k-points, 2 steps) on 16 vCPUs (Intel Xeon).", "r²SCAN+rVV10 single point with band energies, 2 runs (20 atoms, 18 k-points): 29 s (bands at 62 k-points) and 48 s (bands at 68 k-points) on 16 vCPUs (Intel Xeon).", "Together these used 38 vCPU-minutes."]}}